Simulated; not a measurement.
{"fragment": "Cu(cod)", "formula": "CuC8H12", "abbreviations": {"cod": "1,5-cyclooctadiene, C8H12"}, "face": "θ-CuAl₂(101)", "about": "Part of a network of reactions for the thermal atomic layer deposition of CuAl2 on itself. The slab was cut from the crystal at rev-vdW-DF2's lattice (a = 6.044, c = 4.870 Å), and is 6.3 Å thick, with its lowest 42% of atoms held and Al and Cu outermost. In rev-vdW-DF2 its surface energy is 20% above that of the lowest face that was tried, (001), at chemical potentials midway between those of the film's equilibria with its two neighbouring solids. In rev-vdW-DF2's tests of this slab with Cl, CO and an adatom, a finer k-mesh than the energies' moved an energy of adsorption by up to 0.03 eV (2.5%), a wider cell (where the site was the same) by 0.01 eV (1.1%), and more held layers by 0.11 eV (10.4%), where the percentages are of those energies' mean size. By rev-vdW-DF2's static energies this ending would take up more Al even at the film's Al-poor limit, so a lone fragment here binds to a face that would probably be partly covered. The film is taken to be this form of the crystal, though it may grow in another, or be amorphous.", "method": "Plane-wave PAW DFT. rev-vdW-DF2 made the structures and vibrations, from starts that learned potentials proposed, and r²SCAN+rVV10, optB88-vdW and RPBE are single points on those structures. optB88-vdW is close kin to rev-vdW-DF2, so their agreement shows little, and RPBE has no dispersion, so it binds large fragments too weakly. A star marks what is adsorbed. Each fragment is alone in its cell on a clean face, where a film that grows is crowded and rough. Energies are electronic, with no zero-point energy unless they say so. The slab is Al48Cu24, with its lowest 30 atoms held, in a cell of 1.41 nm² by 25 Å, with a dipole correction. Its k-mesh is 2×2 shifted for structures and 3×3 shifted for energies, which are extrapolated from a Gaussian smearing of 0.2 eV. Each energy had a search for lower electronic states. rev-vdW-DF2's also tested for a magnet, and the other methods have spin only where it found one. Free molecules and solids were relaxed in rev-vdW-DF2 too, in cells and meshes of their own, and each method has one cutoff for them and the slab. Atoms count as bonded within 1.22 times the sum of their covalent radii plus 0.1 Å, and hollows of different stacking aren't told apart. Wavenumbers are with the slab held still, so by the reduced mass the stretch of a bond to one of its atoms is too low, by up to about half where that atom is much the lighter.", "search": "The learned potential PET-MAD relaxed 112 starts, which were made by docking it at random sites. It then tried 96 changes to the lowest. Another learned potential relaxed 144 more starts. DFT relaxed 6 of the proposed structures.", "known_errors": ["Against 9 binding energies of H, O and small molecules on Ru, Rh and Ir, derived from measurements, the mean absolute error was 0.33 eV (29% of the mean size) in rev-vdW-DF2, 0.49 (43%) in r²SCAN+rVV10, 0.33 (29%) in optB88-vdW and 0.29 (25%) in RPBE. In rev-vdW-DF2, all of them were too strong. RPBE's error is mostly that of NH₃ and two alkanes, which it binds too weakly or not at all. In rev-vdW-DF2, 7 differences between them of over 0.2 eV (0.61 on average) were 25% off, and 100% had the right sign. So rev-vdW-DF2 missed our pass mark (0.2 eV and 25%, with differences under 50% off and 85% right in sign). Trends between faces are barely tested. No measured case had a halogen, a precursor or a large ligand, or was on Mo or a compound.", "In all 26 whole reactions that were checked against tabulated enthalpies (of metal halides, carbonyls and RuO₄), all four methods put the way from the gaseous precursor to the film too far uphill, by a mean 1.6 to 1.9 eV a molecule (47% to 57% of the mean size). Their spread doesn't show this error, and how it's shared among the steps is unknown.", "A random 75 early fragments were searched again, about three times as hard and from another seed. In rev-vdW-DF2 that found a state over 0.1 eV lower (3% of a mean formation energy) in 6 of them, by at most 0.8 eV. The larger ones among them had had about 50 to 65 starts on PET-MAD, where later ones have 112."], "first_starts_that_became_something_else_on_PET-MAD": {"Cu([CH]1[CH2][CH2][CH]2[CH][CH2][CH2][CH]12)*": 5, "Cu* + cod*": 3}, "formation_energy_eV": {"reaction": "Cu(solid) + 8 CH4(g) → Cu(cod)* + 10 H2(g)", "rev-vdW-DF2": 7.47, "r²SCAN+rVV10": 8.36, "optB88-vdW": 7.38, "RPBE": 9.52, "range": "2.14 eV, 26% of their mean size (0.98 eV without RPBE)", "signs": "agree"}, "in_rev-vdW-DF2": {"bonded": "Cu to 5 Al and 1 Cu", "bonds_to_the_slab_Å": {"Cu1–Al(s)": [2.51, 2.54, 2.59, 2.76, 2.94], "Cu1–Cu(s)": [2.55]}, "own_bonds_Å": {"Cu1–C2": 2.35, "Cu1–C4": 2.28, "C2–C4": 1.37, "C4–C6": 1.52, "C6–C9": 1.54, "C9–C12": 1.5, "C12–C14": 1.34, "C14–C16": 1.5, "C2–C19": 1.5, "C16–C19": 1.54}, "bader_charge_e": -0.58, "bader_charges_e": {"Cu1": -0.57, "C2": -0.09, "C4": -0.1, "C6": 0.06, "C9": 0.03, "C12": -0.08, "C14": -0.05, "C16": 0.06, "C19": 0.04}, "work_function_eV": {"clean": 4.6, "with_it": 3.81}, "d_band_centre_of_the_bonded_atoms_when_clean_eV": -3.3, "largest_move_of_a_slab_atom_Å": 0.18, "wavenumbers_cm-1": "37 49 56 71 89 95 108 132 142 188 232 267 268 292 334 437 513 626 669 700 709 762 801 825 872 898 949 974 985 992 1006 1054 1098 1153 1182 1207 1236 1258 1267 1304 1317 1343 1356 1386 1391 1393 1402 1429 1461 1555 1654 2826 2879 2904 2912 2939 2957 2966 2983 2996 3000 3017 3036", "poses_and_their_eV_above_it_on_the_structures_mesh": [["Cu to 5 Al and 1 Cu", 0.0], ["Cu to 5 Al and 1 Cu", 0.03], ["Cu to 2 Al and 1 Cu", 0.11]], "structure_Å": "Cu1 0.00 0.00 0.57; C2 -0.92 0.41 2.69; H3 -1.85 -0.04 2.33; C4 0.15 -0.44 2.80; H5 -0.07 -1.48 2.54; C6 1.44 -0.27 3.58; H7 1.92 -1.26 3.61; H8 1.19 -0.03 4.62; C9 2.53 0.69 3.07; H10 3.40 0.61 3.75; H11 2.91 0.29 2.10; C12 2.24 2.14 2.84; H13 3.03 2.66 2.28; C14 1.19 2.89 3.22; H15 1.19 3.93 2.90; C16 -0.01 2.46 4.02; H17 -0.44 3.36 4.49; H18 0.28 1.80 4.85; C19 -1.13 1.81 3.20; H20 -1.39 2.47 2.34; H21 -2.05 1.78 3.81; Al(s) 0.35 0.04 -1.92; Al(s) -1.64 1.57 -0.69; Al(s) 1.34 -2.33 -0.62; Cu(s) 2.40 -0.03 -0.29; Al(s) 1.12 2.20 -0.04; Al(s) -1.98 -1.81 -0.07"}, "run_times": ["a search for a fragment's poses with the learned potential PET-MAD (93 atoms): 812 s on 16 vCPUs (AMD EPYC).", "relaxations with a learned potential, and not DFT (93 atoms): 24 s on one shared H100.", "rev-vdW-DF2 relaxation of a slab, 7 runs (72 to 93 atoms): 53 to 890 s each on 16 vCPUs (AMD EPYC, Intel Xeon).", "rev-vdW-DF2 single point on a slab, with a search for lower electronic states, 3 runs (72 to 93 atoms): 18 to 295 s each on 16 vCPUs (AMD EPYC, Intel Xeon).", "r²SCAN+rVV10 single point on a slab, with a search for lower electronic states, 2 runs (72 to 93 atoms): 322 to 467 s each on 16 vCPUs (Intel Xeon).", "optB88-vdW single point on a slab, with a search for lower electronic states, 2 runs (72 to 93 atoms): 32 to 57 s each on 16 vCPUs (AMD EPYC, Intel Xeon).", "RPBE single point on a slab, with a search for lower electronic states, 2 runs (72 to 93 atoms): 27 to 67 s each on 16 vCPUs (AMD EPYC).", "rev-vdW-DF2 force constants of an adsorbate by finite differences in the DFT code, 4 runs (93 atoms): 412 to 881 s each on 16 vCPUs (AMD EPYC, Intel Xeon)."]}